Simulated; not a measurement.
{"formula": "C10H20Br2GeS4", "space_group": "P2/c", "property": "effective masses", "method": {"name": "r²SCAN+rVV10 without spin–orbit coupling or phonons, as the bare bands' conductivity masses, averaged over each edge's carriers at 300 K", "program": "The DFT code and BoltzTraP2 26.3.1", "known_error": "In our tests against HSE06 with spin–orbit coupling, r²SCAN's mean masses were 8% off for the electrons of 12 semiconductors and 13% off for the holes of nine, which were mostly too light."}, "notes": ["A carrier's mass is the harmonic mean over directions.", "The distance to the next band is the least at one k-point, among the states within 0.1 eV of the edge.", "Coordinates of k are in the reciprocal axes of the conventional cell.", "The remaining notes are on the crystal's structure and ground state.", "The gap in r²SCAN+rVV10 is typically 20 to 30% too narrow, by our tests."], "structure": {"cell": {"a": 10.155, "b": 4.882, "c": 18.082, "beta": 112.23}, "sites": [["Ge", "2e", 0, 0.2215, 0.25], ["C", "4g", 0.21, 0.1214, 0.4898], ["C", "4g", 0.2109, 0.0887, 0.0525], ["C", "4g", 0.2642, 0.0019, 0.4291], ["C", "4g", 0.3561, 0.0622, 0.3036], ["C", "4g", 0.5057, 0.0339, 0.8537], ["H", "4g", 0.1008, 0.1951, 0.4599], ["H", "4g", 0.1381, 0.2574, 0.0247], ["H", "4g", 0.1957, 0.1644, 0.8952], ["H", "4g", 0.1754, 0.0056, 0.5966], ["H", "4g", 0.2879, 0.1142, 0.7774], ["H", "4g", 0.2744, 0.2993, 0.5187], ["H", "4g", 0.3712, 0.0803, 0.9597], ["H", "4g", 0.355, 0.197, 0.255], ["H", "4g", 0.4516, 0.1505, 0.6839], ["H", "4g", 0.505, 0.1724, 0.901], ["S", "4g", 0.2733, 0.2615, 0.3594], ["S", "4g", 0.3803, 0.2577, 0.104], ["Br", "4g", 0.0745, 0.4487, 0.6686]], "relaxed_in": "r²SCAN+rVV10", "starting_structure": "a measured one from the Crystallography Open Database"}, "values": {"electron_mass_mₑ": 1.1, "electron_masses_by_direction_mₑ": {"along b": 0.51, "at 2° from the normal to the bc plane": 2.5, "at 2° from c": 3.1}, "electron_density_of_states_mass_mₑ": 1.3, "effective_density_of_conduction_states_at_300_K_per_cm3": 3.9e+19, "conduction_bottom_at": "Γ", "distance_to_the_next_conduction_band_eV": 0.0, "hole_mass_mₑ": 2.0, "hole_masses_by_direction_mₑ": {"at 21° from the normal to the bc plane": 1.1, "along b": 3.0, "at 3° from [10−1]": 4.3}, "hole_density_of_states_mass_mₑ": 2.3, "effective_density_of_valence_states_at_300_K_per_cm3": 8.8e+19, "valence_top_at": "zone-boundary point k = (0.5, 0.5, 0)", "distance_to_the_next_valence_band_eV": 0.0}, "ground_state": {"method": "r²SCAN+rVV10", "program": "dft", "energy_above_hull_meV_per_atom": 71, "magnetic_order": "none"}, "run_times": {"this_property": ["r²SCAN+rVV10 single point with band energies, 6 runs (74 atoms, 12 k-points): from 23 s (bands at 33 k-points) to 99 s (bands at 320 k-points) on 16 vCPUs (AMD EPYC), summing to 5.9 min.", "BoltzTraP2, band interpolation and Boltzmann transport (74 atoms, 6 bands, 450 irreducible k-points): 13 s on 4 vCPUs (AMD EPYC).", "Together these used 96 vCPU-minutes."]}}